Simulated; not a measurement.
{"material": "amorphous SiO₂/largely crystalline HfO₂ with an oxide layer of 75% Nb and 25% Ta", "family": "dipole layers between amorphous silica and largely crystalline hafnia", "design": {"dopant": "Ta", "codopant": "Nb", "share": 75}, "added_cations_1e14_per_cm2": {"Nb": 5.44, "Ta": 1.81}, "method": "Learned potentials made this structure. NEP89 quenched the two films, and PET-MAD relaxed them, and then, with every mass set to 25 u, melted the middle of the stack at 5000 K, held it at 3200 K for 4.5 ps, cooled it to 1400 K in 9 ps and then to 100 K, and relaxed it. r²SCAN at 500 eV (PAW, Γ point, dipole correction) then relaxed it for up to 12 steps, towards 0.12 eV/Å. Atoms tagged 0 stayed where the potentials put them, and those tagged 2 moved as one body. The undoped stacks' and crystalline oxides' values were calculated beforehand in the DFT code, with the same PAW files. A threshold shift is the vacuum step of a blank, which is the same stack with a layer of HfO₂, less this stack's.", "check_against_measurements": "This method missed its check: for six elements, differences between mean shifts were 0.32 V off, where 0.25 was allowed and predicting no change gives 0.44. That supports a large change's direction, and not its size. The other quantities are unchecked. No measured shift was compared for Nb.", "limits": "There is no silicon channel, gate metal or fixed charge, and the layer was put at the interface by hand. The potentials have no explicit long-range electrostatics. PET-MAD's energies favour large dipoles more than r²SCAN's do, so it probably exaggerates differences between layers. The slab's free faces can set its gap. The melt's height is fixed by an assumed volume for each oxide, which the added thickness mostly repeats.", "note": "This is one small glass. Its step scatters from glass to glass by 0.6 to 1.2 V, depending on the layer, so only the mean of many is a prediction. A state's shares are as the DFT code divides it among the atoms, and another division would give other shares.", "zero_of_the_shifts": "The blank only adds HfO₂ to HfO₂, which should shift nothing, yet its vacuum step lies 0.26 ± 0.05 V from that of the stack with no layer, for an unknown cause. So the zero of these shifts is unsure by about that much, and those from the blank were mostly more negative than the measured ones.", "threshold_shift_of_all_cells_V": {"mean": -0.292, "standard_error": 0.065, "cells": 128, "mean_from_the_stack_with_no_layer": -0.027}, "r2SCAN": {"vacuum_step_hafnia_less_silica_eV": -0.722, "slab_gap_eV": 3.013, "highest_filled_state_shares": {"O": 0.95, "Si": 0.0, "Hf": 0.05, "Nb": 0.0, "Ta": 0.0}, "lowest_empty_state_shares": {"O": 0.3, "Si": 0.01, "Hf": 0.01, "Nb": 0.63, "Ta": 0.04}, "threshold_shift_V": -0.827, "largest_force_left_eV_per_angstrom": 0.059, "dopants": {"Nb": {"effective_coordination_number": 4.31, "oxygen_bond_angstrom": 1.916, "share_of_its_oxygens_on_Si": 0.19, "share_of_its_oxygens_on_Hf": 0.56}, "Ta": {"effective_coordination_number": 5.71, "oxygen_bond_angstrom": 1.982, "share_of_its_oxygens_on_Si": 0.08, "share_of_its_oxygens_on_Hf": 0.5}}, "Si_O_Si_bridges": 43, "oxygens_on_one_Si": 10, "O_O_bonds": 0}, "structure_from_the_learned_potentials": {"cell_angstrom": [10.5, 10.5, 30.0], "elements": "O O Si O O O O O O O Si O O O Si Si O O Si Si O O Si Si O O Si O Si Si O Si Si Si Si Si O Si Si O Si O Si O O O O O Si O O O O O O Si O O O O O O O Si O O Si O O O O O Hf O O Hf O O O O O Hf Hf Hf O Hf O O O O Hf O O O Hf O O Hf Hf O O O O O O O Hf O O O Hf Hf Hf O O O O O O O O Hf O O O Hf Hf Hf O Hf O Hf O O Hf O O O O Hf Hf Hf O O O O O O O O O O O O O Nb O Nb Nb O Ta O Nb Nb O Ta O Nb O O O O", "tags": "0101110100101101000010010111110001110000000001010000111101111101111110002112122122111122222122111122112112122111211221212211211212222112112212211111111111111111111111111111", "positions_angstrom": [[8.918, 8.432, 8.454], [10.142, 9.013, 13.45], [9.775, 1.052, 7.22], [7.692, 10.06, 10.25], [1.118, 10.482, 10.867], [7.785, 7.93, 12.948], [4.837, 8.443, 8.052], [3.618, 6.512, 14.71], [6.283, 1.078, 8.668], [0.777, 1.049, 6.633], [2.993, 7.829, 15.494], [5.702, 6.305, 5.624], [10.315, 9.386, 16.063], [4.513, 6.797, 9.976], [7.134, 6.383, 6.496], [0.568, 9.591, 14.647], [3.78, 4.45, 5.369], [2.109, 9.531, 5.508], [1.842, 8.138, 6.35], [5.511, 2.351, 8.022], [4.231, 8.81, 15.807], [2.535, 3.349, 7.322], [4.111, 5.93, 6.019], [8.962, 3.32, 10.443], [6.579, 3.515, 7.799], [1.908, 8.65, 14.622], [0.565, 1.26, 9.989], [2.507, 4.346, 9.868], [9.399, 7.868, 12.631], [8.346, 8.576, 9.979], [4.159, 5.885, 7.643], [8.142, 3.76, 7.522], [2.794, 3.078, 8.892], [10.187, 4.828, 12.626], [2.627, 4.365, 11.496], [6.641, 7.296, 12.004], [8.94, 2.442, 6.921], [2.239, 0.499, 6.206], [9.228, 8.556, 6.863], [8.087, 7.658, 6.094], [5.133, 6.892, 8.486], [8.111, 5.044, 6.496], [3.501, 2.99, 6.058], [4.367, 2.756, 9.091], [4.866, 2.257, 6.548], [3.272, 2.957, 11.967], [2.849, 6.98, 5.7], [5.124, 7.918, 12.216], [3.508, 9.333, 8.381], [3.264, 0.193, 7.487], [6.653, 6.576, 8.038], [2.259, 8.384, 7.918], [9.542, 8.242, 11.033], [7.145, 7.54, 10.462], [1.188, 4.778, 12.035], [2.6, 9.854, 11.228], [0.204, 7.961, 6.406], [10.338, 2.474, 10.77], [7.776, 2.235, 10.583], [2.238, 7.538, 16.973], [2.617, 8.22, 11.534], [10.103, 3.688, 13.744], [8.663, 4.085, 9.032], [6.877, 0.956, 10.203], [3.544, 9.865, 9.897], [9.031, 4.514, 11.514], [3.888, 7.201, 11.412], [1.899, 1.828, 9.317], [5.522, 1.12, 14.3], [9.102, 10.183, 6.611], [2.8, 1.732, 5.275], [9.939, 0.973, 8.84], [10.326, 8.036, 24.298], [4.973, 0.191, 20.904], [1.825, 7.981, 20.106], [6.825, 2.788, 24.3], [8.911, 6.91, 16.717], [1.578, 4.081, 24.672], [3.326, 1.312, 22.911], [5.564, 0.492, 17.624], [10.324, 9.287, 22.714], [3.326, 2.786, 24.298], [8.484, 1.023, 19.398], [3.457, 9.343, 20.535], [4.832, 2.869, 20.799], [10.488, 9.042, 20.536], [8.576, 1.642, 24.725], [3.326, 6.563, 22.913], [6.827, 6.562, 22.912], [8.574, 9.331, 24.672], [8.576, 5.45, 23.2], [8.608, 10.393, 21.061], [10.326, 6.565, 22.909], [1.574, 1.64, 24.723], [1.352, 1.392, 19.186], [4.257, 8.496, 18.777], [9.84, 2.441, 19.614], [10.417, 4.092, 20.666], [3.326, 8.037, 24.3], [5.075, 1.64, 24.724], [7.211, 9.401, 16.169], [4.895, 3.6, 13.679], [10.325, 1.314, 22.912], [10.465, 5.407, 19.06], [8.904, 7.803, 21.104], [5.076, 6.89, 24.724], [4.948, 6.664, 19.445], [6.825, 9.286, 22.716], [10.325, 4.037, 22.718], [6.908, 2.236, 19.629], [4.824, 1.471, 19.326], [5.522, 8.963, 17.222], [6.827, 8.035, 24.299], [5.142, 8.054, 20.997], [1.368, 5.182, 17.15], [5.071, 4.081, 24.673], [8.572, 4.082, 24.674], [6.529, 2.881, 16.545], [6.826, 1.313, 22.912], [4.963, 5.339, 21.132], [8.578, 6.89, 24.725], [5.076, 0.2, 23.199], [4.186, 4.316, 16.519], [3.04, 5.8, 19.177], [3.325, 4.037, 22.714], [3.239, 4.105, 20.511], [6.616, 4.107, 20.504], [1.574, 0.201, 23.197], [1.62, 2.782, 20.614], [5.075, 5.451, 23.2], [5.075, 9.331, 24.673], [8.574, 0.202, 23.199], [6.825, 4.036, 22.716], [3.23, 2.858, 18.646], [10.498, 2.401, 15.155], [1.574, 9.331, 24.67], [7.429, 9.166, 18.997], [8.515, 4.7, 21.044], [3.326, 9.285, 22.715], [10.326, 2.786, 24.3], [8.934, 8.956, 17.299], [1.575, 5.451, 23.2], [1.574, 6.89, 24.724], [8.481, 1.563, 14.991], [7.708, 4.711, 18.133], [5.728, 6.75, 17.489], [8.361, 0.702, 17.428], [3.089, 0.334, 19.116], [5.715, 1.129, 11.382], [6.932, 6.642, 19.966], [1.95, 3.232, 15.171], [6.314, 5.472, 15.247], [10.342, 7.928, 18.64], [1.52, 10.396, 21.06], [9.58, 3.863, 16.347], [5.041, 5.369, 13.895], [3.57, 5.684, 12.035], [4.588, 1.637, 12.794], [7.048, 1.156, 16.006], [3.32, 0.226, 12.413], [5.968, 4.764, 17.039], [10.321, 10.414, 19.012], [9.332, 5.261, 17.452], [7.186, 8.342, 20.742], [5.353, 4.569, 18.872], [1.465, 6.817, 18.527], [0.768, 0.678, 14.474], [2.392, 3.663, 16.878], [1.085, 2.17, 17.312], [1.549, 5.231, 21.157], [6.32, 5.77, 12.51], [9.94, 6.391, 13.029]]}, "structure_after_r2SCAN": {"cell_angstrom": [10.5, 10.5, 30.0], "elements": "O O Si O O O O O O O Si O O O Si Si O O Si Si O O Si Si O O Si O Si Si O Si Si Si Si Si O Si Si O Si O Si O O O O O Si O O O O O O Si O O O O O O O Si O O Si O O O O O Hf O O Hf O O O O O Hf Hf Hf O Hf O O O O Hf O O O Hf O O Hf Hf O O O O O O O Hf O O O Hf Hf Hf O O O O O O O O Hf O O O Hf Hf Hf O Hf O Hf O O Hf O O O O Hf Hf Hf O O O O O O O O O O O O O Nb O Nb Nb O Ta O Nb Nb O Ta O Nb O O O O", "tags": "0101110100101101000010010111110001110000000001010000111101111101111110002112122122111122222122111122112112122111211221212211211212222112112212211111111111111111111111111111", "positions_angstrom": [[8.918, 8.432, 8.454], [10.025, 9.007, 13.379], [9.775, 1.052, 7.22], [7.678, 10.055, 10.25], [1.081, 10.474, 10.844], [7.692, 7.884, 12.907], [4.837, 8.443, 8.052], [3.546, 6.52, 14.56], [6.283, 1.078, 8.668], [0.777, 1.049, 6.633], [2.936, 7.852, 15.316], [5.702, 6.305, 5.624], [10.321, 9.408, 15.951], [4.48, 6.782, 9.959], [7.134, 6.383, 6.496], [0.518, 9.595, 14.51], [3.78, 4.45, 5.369], [2.109, 9.531, 5.508], [1.842, 8.138, 6.35], [5.511, 2.351, 8.022], [4.182, 8.817, 15.623], [2.535, 3.349, 7.322], [4.111, 5.93, 6.019], [8.937, 3.319, 10.441], [6.579, 3.515, 7.799], [1.859, 8.67, 14.426], [0.557, 1.274, 9.988], [2.465, 4.363, 9.821], [9.306, 7.82, 12.607], [8.301, 8.56, 9.962], [4.159, 5.885, 7.643], [8.142, 3.76, 7.522], [2.794, 3.078, 8.892], [10.125, 4.826, 12.592], [2.542, 4.36, 11.449], [6.548, 7.282, 11.948], [8.94, 2.442, 6.921], [2.239, 0.499, 6.206], [9.228, 8.556, 6.863], [8.087, 7.658, 6.094], [5.133, 6.892, 8.486], [8.111, 5.044, 6.496], [3.501, 2.99, 6.058], [4.367, 2.756, 9.091], [4.866, 2.257, 6.548], [3.157, 2.932, 11.895], [2.849, 6.98, 5.7], [5.042, 7.915, 12.185], [3.508, 9.333, 8.381], [3.264, 0.193, 7.487], [6.653, 6.576, 8.038], [2.259, 8.384, 7.918], [9.473, 8.152, 11.006], [7.055, 7.562, 10.413], [1.109, 4.816, 11.963], [2.552, 9.832, 11.201], [0.204, 7.961, 6.406], [10.326, 2.495, 10.758], [7.766, 2.221, 10.582], [2.159, 7.557, 16.772], [2.544, 8.196, 11.477], [10.068, 3.629, 13.637], [8.663, 4.085, 9.032], [6.861, 0.949, 10.204], [3.525, 9.858, 9.893], [8.956, 4.53, 11.493], [3.816, 7.183, 11.376], [1.899, 1.828, 9.319], [5.465, 1.075, 14.216], [9.102, 10.183, 6.611], [2.8, 1.732, 5.275], [9.939, 0.973, 8.84], [10.183, 7.983, 24.051], [4.854, 0.148, 20.65], [1.699, 7.94, 19.884], [6.682, 2.735, 24.054], [8.797, 6.96, 16.427], [1.436, 4.028, 24.425], [3.183, 1.26, 22.664], [5.499, 0.469, 17.429], [10.181, 9.234, 22.468], [3.183, 2.734, 24.052], [8.328, 1.015, 19.195], [3.324, 9.321, 20.285], [4.699, 2.834, 20.562], [10.344, 8.99, 20.309], [8.433, 1.589, 24.478], [3.183, 6.51, 22.666], [6.684, 6.51, 22.665], [8.431, 9.278, 24.426], [8.433, 5.397, 22.953], [8.458, 10.323, 20.81], [10.184, 6.512, 22.662], [1.432, 1.587, 24.476], [1.198, 1.345, 18.946], [4.121, 8.481, 18.54], [9.716, 2.375, 19.417], [10.286, 4.054, 20.42], [3.183, 7.984, 24.053], [4.932, 1.588, 24.477], [7.132, 9.416, 15.944], [4.844, 3.546, 13.553], [10.182, 1.261, 22.665], [10.369, 5.354, 18.813], [8.764, 7.732, 20.858], [4.933, 6.838, 24.478], [4.795, 6.629, 19.2], [6.682, 9.233, 22.469], [10.182, 3.985, 22.471], [6.794, 2.26, 19.409], [4.702, 1.452, 19.094], [5.482, 8.903, 17.048], [6.684, 7.982, 24.052], [4.984, 8.004, 20.756], [1.226, 5.218, 16.868], [4.929, 4.028, 24.426], [8.429, 4.03, 24.428], [6.427, 2.856, 16.364], [6.683, 1.26, 22.666], [4.793, 5.299, 20.886], [8.435, 6.837, 24.478], [4.933, 0.147, 22.953], [4.1, 4.344, 16.233], [2.91, 5.741, 18.919], [3.182, 3.984, 22.468], [3.108, 4.061, 20.28], [6.492, 4.121, 20.277], [1.432, 0.148, 22.95], [1.496, 2.733, 20.355], [4.932, 5.398, 22.953], [4.932, 9.278, 24.426], [8.431, 0.149, 22.953], [6.682, 3.983, 22.47], [3.124, 2.861, 18.384], [10.412, 2.35, 15.062], [1.431, 9.278, 24.424], [7.242, 9.036, 18.753], [8.397, 4.66, 20.809], [3.183, 9.232, 22.468], [10.183, 2.734, 24.054], [8.871, 8.986, 17.11], [1.432, 5.398, 22.953], [1.432, 6.837, 24.478], [8.402, 1.525, 14.847], [7.628, 4.772, 17.89], [5.622, 6.742, 17.291], [8.266, 0.664, 17.251], [2.956, 0.33, 18.88], [5.667, 1.127, 11.341], [6.765, 6.526, 19.795], [1.898, 3.185, 14.998], [6.286, 5.481, 15.072], [10.213, 7.862, 18.411], [1.366, 10.356, 20.802], [9.436, 3.902, 16.114], [4.952, 5.333, 13.799], [3.494, 5.662, 11.98], [4.506, 1.636, 12.728], [6.93, 1.099, 15.797], [3.272, 0.198, 12.383], [5.913, 4.707, 16.834], [10.157, 10.342, 18.768], [9.251, 5.329, 17.182], [7.039, 8.255, 20.526], [5.24, 4.536, 18.626], [1.359, 6.792, 18.29], [0.704, 0.674, 14.298], [2.317, 3.704, 16.67], [0.93, 2.199, 17.098], [1.416, 5.184, 20.909], [6.203, 5.746, 12.388], [9.861, 6.366, 13.059]]}, "run_times": ["melt and quench of 2 cells with the learned potential PET-MAD, 64 runs (172 atoms): 2,526 to 6,703 s each on 4 vCPUs (AMD EPYC, Intel Xeon).", "r²SCAN relaxation, 128 runs (172 atoms): 105 to 1,336 s each on 16 vCPUs (AMD EPYC, Intel Xeon).", "HSE06 single point, 4 runs (172 atoms): 536 to 884 s each on 16 vCPUs (AMD EPYC)."]}